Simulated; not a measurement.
{"step": "cyclo[CH2CHCHCHCHCH]* → C6H6* + H*", "abbreviations": {"C6H6": "benzene, C6H6"}, "face": "tetragonal MoSi₂(110)", "about": "Part of a network of reactions for the thermal atomic layer deposition of MoSi2 on itself. The slab was cut from the crystal at rev-vdW-DF2's lattice (a = 3.215, c = 7.867 Å), and is 6.8 Å thick, with its lowest 50% of atoms held and Mo and Si outermost. In rev-vdW-DF2 its surface energy is 8% above that of the lowest face that was tried, (112), at chemical potentials midway between those of the film's equilibria with its two neighbouring solids. In rev-vdW-DF2's tests of this slab with Cl, CO and an adatom, a finer k-mesh than the energies' moved an energy of adsorption by up to 0.005 eV (0.2%), a wider cell (where the site was the same) by 0.007 eV (0.3%), and more held layers by 0.04 eV (2.1%), where the percentages are of those energies' mean size. The film is taken to be this form of the crystal, though it may grow in another, or be amorphous.", "method": "Plane-wave PAW DFT in our DFT code. rev-vdW-DF2 made the structures and vibrations, from starts that learned potentials proposed, and r²SCAN+rVV10, optB88-vdW and RPBE are single points on those structures. optB88-vdW is close kin to rev-vdW-DF2, so their agreement shows little, and RPBE has no dispersion, so it binds large fragments too weakly. A star marks what is adsorbed. Each fragment is alone in its cell on a clean face, where a film that grows is crowded and rough. Energies are electronic, with no zero-point energy unless they say so. The slab is Mo28Si56, with its lowest 42 atoms held, in a cell of 1.25 nm² by 25 Å, with a dipole correction. Its k-mesh is 2×2 shifted for structures and 3×3 for energies, which are extrapolated from a Gaussian smearing of 0.2 eV. Each energy had a search for lower electronic states. rev-vdW-DF2's also tested for a magnet, and the other methods have spin only where it found one. Wavenumbers are with the slab held still, so by the reduced mass the stretch of a bond to one of its atoms is too low, by up to about half where that atom is much the lighter. Reactants and products are each at their lowest found, and apart, from runs that aren't among those timed here. Atoms count as bonded within 1.22 times the sum of their covalent radii plus 0.1 Å, and hollows of different stacking aren't told apart.", "search": "The learned potential PET-MAD began 18 scans and 40 guesses with the bonds half made, and refined the lowest, which it also tried at 24 other places. Another learned potential climbed from 32 copies of the lowest tops. DFT tried 3 of the lowest paths, and a lower one may exist. Moves between sites and conformers are taken to be faster than the step. One calculator jumped between all these structures, which is the likely cause of any warning on its trajectory's energy.", "known_errors": ["Against 15 barriers of small molecules on Ru, Rh, Ir and NiAl, derived from measurements (three are those of functionals that match molecular beams, one of them RPBE), the mean absolute error was 0.41 eV (46% of the mean size) in rev-vdW-DF2, 0.50 (55%) in r²SCAN+rVV10, 0.35 (39%) in optB88-vdW and 0.16 (18%) in RPBE. On average rev-vdW-DF2 put the 7 from the gas 0.56 eV (77%) too low, the 5 splittings on the surface 0.29 eV (31%) too low and the 3 recombinations 0.28 eV (22%) too high. In rev-vdW-DF2, 29 differences between them of over 0.2 eV (0.87 on average) were 58% off, and 86% had the right sign. So rev-vdW-DF2 missed our pass mark (0.2 eV and 25%, with differences under 50% off and 85% right in sign). RPBE met it. Trends between faces are barely tested. No measured case had a halogen, a precursor or a large ligand, or was on Mo or a silicide.", "A random 162 steps were searched again on PET-MAD alone, about three times as hard and from another seed. In rev-vdW-DF2 its top was over 0.1 eV lower (about 14% of a typical barrier) in 24, and that much higher in 11. Only 10 of the lower ones were converged saddles that lead to the products, and those were at most 0.5 eV lower.", "As a test of the program alone, VASP made r²SCAN+rVV10 single points on the same structures for 1099 steps of smaller fragments without spin. Its barriers differed from our DFT code's by a mean 0.004 eV (0.6% of their mean size), and by at most 0.03."], "outcome": "The top is a saddle that was converged on DFT's forces, with a negative curvature along its mode. DFT relaxations from its two sides gave the structures before and after it. Those could stop at 0.05 eV/Å, so either may be a shelf and no true minimum.", "top_above_the_reactants_eV": {"rev-vdW-DF2": 0.87, "r²SCAN+rVV10": 1.01, "optB88-vdW": 0.75, "RPBE": 0.63, "range": "0.38 eV, 47% of their mean size (0.26 eV without RPBE)"}, "reaction_energy_eV": {"rev-vdW-DF2": 0.17, "r²SCAN+rVV10": 0.22, "optB88-vdW": -0.01, "RPBE": -0.22, "range": "0.44 eV, 284% of their mean size (0.23 eV without RPBE)", "signs": "differ, but only by RPBE's"}, "rates": {"about": "By transition-state theory, at kT/h over the highest in free energy of the top and the two sides, with no tunnelling, diffusion or count of equivalent paths. Where two fragments meet, a constant is per site, and is to be multiplied by both coverages. The adsorbate's atoms vibrate harmonically on a rigid slab, with imaginary modes and those under 50 cm⁻¹ raised to that, which understates the entropy of what is loosely bound.", "°C": [200, 300, 400], "forward": {"rev-vdW-DF2_zero_point_change_to_the_top_eV": -0.18, "rev-vdW-DF2_prefactor_over_the_top_at_300_°C_per_s": "3.5e+14", "log10_rate_constant_per_s": {"rev-vdW-DF2": [7.0, 8.4, 9.5], "r²SCAN+rVV10": [5.5, 7.2, 8.4], "optB88-vdW": [8.2, 9.5, 10.3], "RPBE": [9.6, 10.6, 11.3], "range": [4.1, 3.4, 2.9], "range_without_RPBE": [2.7, 2.3, 1.9]}}, "backward": {"rev-vdW-DF2_zero_point_change_to_the_top_eV": -0.04, "rev-vdW-DF2_prefactor_over_the_top_at_300_°C_per_s": "5.5e+11", "log10_rate_constant_per_s": {"rev-vdW-DF2": [4.7, 5.9, 6.8], "r²SCAN+rVV10": [3.8, 5.1, 6.1], "optB88-vdW": [4.0, 5.4, 6.3], "RPBE": [3.1, 4.6, 5.7], "range": [1.6, 1.3, 1.1], "range_without_RPBE": [0.9, 0.8, 0.7]}}}, "in_rev-vdW-DF2": {"apart": {"cyclo[CH2CHCHCHCHCH]*": "C to 1 Mo (×3); C to 1 Si (×2)", "C6H6*": "no bond to the slab", "H*": "H to 1 Mo"}, "along_the_path": {"before": {"eV_against_the_top_on_the_structures_mesh": -0.03, "parting_C7–H9_Å": 1.23, "bonded": "C to 1 Mo; H to 1 Mo"}, "top": {"eV_against_the_top_on_the_structures_mesh": 0.0, "parting_C7–H9_Å": 1.41, "bonded": "C to 1 Mo; H to 1 Mo"}, "after": {"eV_against_the_top_on_the_structures_mesh": -0.67, "parting_C7–H9_Å": 2.94, "bonded": "H to 1 Mo"}}, "at_the_top": {"bonds_to_the_slab_Å": {"C1–Mo(s)": [2.51], "H9–Mo(s)": [1.97]}, "own_bonds_Å": {"C1–C3": 1.44, "C3–C5": 1.37, "C5–C7": 1.45, "C7–C10": 1.45, "C1–C12": 1.44, "C10–C12": 1.38}, "bader_charge_e": -0.32, "bader_charges_e": {"C1": -0.17, "C3": -0.04, "C5": -0.04, "C7": -0.0, "C10": -0.04, "C12": -0.04}, "work_function_eV": {"clean": 4.45, "with_it": 4.2}, "d_band_centre_of_the_bonded_atoms_when_clean_eV": -0.11, "largest_move_of_a_slab_atom_Å": 0.11, "wavenumbers_cm-1": "633i 63 69 78 149 163 234 409 453 558 579 587 704 724 744 850 861 934 935 941 973 994 1003 1104 1139 1168 1309 1315 1333 1418 1436 1467 1582 3027 3046 3055 3065 3081 3084", "structure_Å": "C1 0.00 0.00 2.50; H2 1.02 0.35 2.67; C3 -1.08 0.91 2.76; H4 -0.86 1.98 2.78; C5 -2.36 0.48 3.02; H6 -3.15 1.21 3.21; C7 -2.69 -0.93 3.00; H8 -3.57 -1.23 3.57; H9 -3.34 -1.16 1.77; C10 -1.56 -1.83 3.05; H11 -1.73 -2.89 3.25; C12 -0.29 -1.38 2.77; H13 0.54 -2.09 2.81; Mo(s) 0.20 0.00 0.00; Mo(s) -4.01 -1.46 -0.06"}}, "run_times": ["a search for a fragment's poses with the learned potential PET-MAD (97 atoms): 659 s on 16 vCPUs (AMD EPYC).", "a search for a step's saddles with the learned potential PET-MAD (97 atoms): 538 s on 16 vCPUs (AMD EPYC).", "rev-vdW-DF2 search for a saddle and its ends in our DFT code, with the learned potential PET-MAD choosing the steps (97 atoms): 804 s on 16 vCPUs (AMD EPYC).", "rev-vdW-DF2 relaxation of a slab in our DFT code (84 atoms): 23 s on 16 vCPUs (AMD EPYC).", "rev-vdW-DF2 single point on a slab in our DFT code, with a search for lower electronic states, 3 runs (84 to 97 atoms): 23 to 405 s each on 16 vCPUs (AMD EPYC).", "r²SCAN+rVV10 single point on a slab in our DFT code, with a search for lower electronic states, 2 runs (84 to 97 atoms): 89 to 111 s each on 16 vCPUs (AMD EPYC).", "optB88-vdW single point on a slab in our DFT code, with a search for lower electronic states, 2 runs (84 to 97 atoms): 34 to 108 s each on 16 vCPUs (AMD EPYC, Intel Xeon).", "RPBE single point on a slab in our DFT code, with a search for lower electronic states, 2 runs (84 to 97 atoms): 37 to 48 s each on 16 vCPUs (AMD EPYC).", "searches for saddles and their ends with a learned potential, and not DFT (97 atoms): 21 s on one shared H100.", "rev-vdW-DF2 force constants of an adsorbate by finite differences in our DFT code, 3 runs (97 atoms): 403 to 1,384 s each on 16 vCPUs (AMD EPYC, Intel Xeon)."]}